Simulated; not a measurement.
{"formula": "C17H13BrO2Se", "space_group": "P-1", "property": "orbital make-up of the electronic states", "method": {"name": "r²SCAN+rVV10, with Löwdin's projections of the states", "program": "our DFT code", "known_error": "In our tests on 61 crystals, our DFT code and VASP agreed within 0.05 eV on a centre and 1 point on a share nine times in ten, but another choice of orbitals often changes a share by 10 to 60% of itself, and typically moves a centre by 0.1 eV, or by 0.3 for an early metal's d and 0.7 for a metal's p."}, "notes": ["Our DFT code projects the states on free atoms' orbitals, made orthogonal by Löwdin's method, and our own script averages over energy, so counts and shares are approximate.", "A shell's centre is the mean energy of the middle 80% of its filled states, over all its element's atoms, and its marks are the means around their 10% and 90% points. Its count includes its share of the bonds, so a formally empty shell has one too.", "What a shell has below the lowest energy that is counted, as in the 2s bands of N, O and F, is left out, so its count can be short.", "Energies are from the valence-band top, and states are counted down to −12 eV. A shell may have gaps between its marks, so its centre is a mean and needn't be a level. Weight in a distant band can pull a mark far out, and the centre too.", "The shares of the highest filled and the lowest empty state are means over any states that are degenerate with them. Those within 0.3 eV can differ, since a flatter band nearby can outweigh that state.", "The rest of the states lies in shells that aren't named, such as most elements' outer s, or in no orbital, as between the atoms.", "These states are calculated without spin–orbit coupling, which would split Br 4p and Se 4p.", "The remaining notes are on the crystal's structure and ground state.", "In a crystal of molecules, the gap in r²SCAN+rVV10 was typically 35 to 45% narrower than by G₀W₀ in our tests."], "values": {"filled_shells": {"C 2p": {"electrons_per_atom": 2.8, "centre_eV": -4.89, "lower_mark_eV": -9.4, "upper_mark_eV": -1.0}, "H 1s": {"electrons_per_atom": 0.7, "centre_eV": -5.78, "lower_mark_eV": -9.8, "upper_mark_eV": -3.1}, "O 2p": {"electrons_per_atom": 4.5, "centre_eV": -3.03, "lower_mark_eV": -7.2, "upper_mark_eV": -0.4}, "Se 4p": {"electrons_per_atom": 2.8, "centre_eV": -4.31, "lower_mark_eV": -7.3, "upper_mark_eV": -1.6}, "Br 4p": {"electrons_per_atom": 5.0, "centre_eV": -2.89, "lower_mark_eV": -6.0, "upper_mark_eV": -1.2}}, "shares_within_0.3_eV_of_the_valence_band_top_percent": {"C 2p": 60, "O 2p": 25, "Se 4p": 5, "Br 4p": 4, "H 1s": 2, "the rest": 4}, "shares_within_0.3_eV_of_the_conduction_band_bottom_percent": {"C 2p": 91, "Se 4p": 2, "Br 4p": 1, "O 2p": 1, "the rest": 5}, "shares_of_the_highest_filled_state_percent": {"C 2p": 77, "O 2p": 15, "Br 4p": 3, "H 1s": 1, "Se 4p": 1, "the rest": 1}, "shares_of_the_lowest_empty_state_percent": {"C 2p": 91, "Se 4p": 2, "Br 4p": 1, "O 2p": 1, "the rest": 6}}, "structure": {"cell": {"a": 4.88, "b": 11.208, "c": 13.772, "alpha": 108.5, "beta": 98.25, "gamma": 93.18}, "sites": [["C", "2i", -0.0017, 0.215, 0.482], ["C", "2i", 0.005, 0.8034, 0.7986], ["C", "2i", 0.042, 0.1782, 0.2997], ["C", "2i", 0.0655, 0.759, 0.609], ["C", "2i", 0.0681, 0.4507, 0.1935], ["C", "2i", 0.1166, 0.1285, 0.1202], ["C", "2i", 0.1665, 0.4703, 0.1099], ["C", "2i", 0.1732, 0.1216, 0.4882], ["C", "2i", 0.1819, 0.5254, 0.2947], ["C", "2i", 0.1992, 0.2365, 0.8333], ["C", "2i", 0.2253, 0.084, 0.3092], ["C", "2i", 0.2832, 0.0572, 0.4031], ["C", "2i", 0.2959, 0.0378, 0.131], ["C", "2i", 0.3489, 0.017, 0.2242], ["C", "2i", 0.3771, 0.5671, 0.1257], ["C", "2i", 0.3939, 0.6207, 0.3112], ["C", "2i", 0.4887, 0.6438, 0.2269], ["H", "2i", 0.0864, 0.7338, 0.4502], ["H", "2i", 0.054, 0.1513, 0.7987], ["H", "2i", 0.0698, 0.1461, 0.0468], ["H", "2i", 0.0744, 0.4099, 0.0321], ["H", "2i", 0.0859, 0.3159, 0.8687], ["H", "2i", 0.1083, 0.5101, 0.3609], ["H", "2i", 0.2159, 0.1027, 0.5609], ["H", "2i", 0.3607, 0.2241, 0.8921], ["H", "2i", 0.3861, 0.9831, 0.0656], ["H", "2i", 0.4167, 0.9836, 0.4053], ["H", "2i", 0.4418, 0.5859, 0.0596], ["H", "2i", 0.4882, 0.6789, 0.3894], ["H", "2i", 0.4846, 0.9472, 0.2349], ["O", "2i", 0.2765, 0.739, 0.9684], ["O", "2i", 0.3145, 0.2568, 0.7491], ["Se", "2i", 0.2437, 0.6822, 0.8399], ["Br", "2i", 0.3132, 0.6321, 0.6043]], "relaxed_in": "r²SCAN+rVV10", "starting_structure": "a measured one from the Crystallography Open Database"}, "ground_state": {"method": "r²SCAN+rVV10", "program": "our DFT code", "energy_above_hull_meV_per_atom": 270, "magnetic_order": "none"}, "run_times": {"this_property": ["Our DFT code, r²SCAN+rVV10 single point with density of states (68 atoms, 45 k-points, 360-point k-mesh for the density of states): 5.5 min on 16 vCPUs (Intel Xeon)."]}}